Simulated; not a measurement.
{"formula": "BaNb0.5Ti0.5O3", "space_group": "Pm-3m", "property": "random alloy", "of": {"alloy": "BaNb1-xTixO3", "x": 0.5}, "method": {"name": "r²SCAN on a special quasirandom cell of 80 atoms, at 0 K and without the entropy of mixing", "program": "The DFT code, and icet 4.0 for the arrangement", "known_error": "We have no test on such alloys, and in our tests on eight alloys of two metals, the mixing energy missed the measured or fitted one by 17 meV per atom on average, and by 48 in Cu–Au."}, "notes": ["The distances are means over each shared site's 6 nearest atoms.", "The formation energy is relative to bcc Ba, bcc Nb, ω-Ti (lower in r²SCAN than its usual form) and O₂ molecules."], "caution": "Some of these results are doubtful; see the notes after them.", "values": {"mixing_energy_meV_per_atom": -17.3, "interaction_parameter_eV_per_shared_site": -0.346, "formation_energy_eV_per_atom": -3.275, "net_spin_moment_μB_per_atom": 0.0, "density_g_per_cm3": 6.39, "volume_Å3_per_atom": 13.29, "volume_above_vegards_law_percent": 0.2, "mean_nearest_neighbour_distances_Å": {"Nb–O": 2.03, "Ti–O": 2.02}}, "structure": {"cell": {"a": 4.05}, "sites": [["Ba", "1a", 0, 0, 0], [{"Nb": 0.5, "Ti": 0.5}, "1b", 0.5, 0.5, 0.5], ["O", "3c", 0, 0.5, 0.5]], "relaxed_in": "r²SCAN", "starting_structure": "one between the relaxed BaNbO3 and BaTiO3, both begun in the structure of BaNbO3, which is a calculated one from the Materials Project"}, "ground_state": {"method": "r²SCAN", "program": "dft", "energy_above_hull_meV_per_atom": 6}, "notes_on_the_results": {"notes": ["The cell has no gap in r²SCAN, so HSE06 wasn't run.", "By a learned potential, BaTiO3 would distort in this structure and gain 15 meV per atom. Its energy and volume leave that out, while the alloy's cell was free to distort, so the mixing energy may be too low, and the departure from Vegard's law may be the distortion's.", "Among measured and predicted phases the hull is of Ba2TiNbO6 (Fm-3m), and lies 23 meV per atom below the end members in this structure, from which the mixing energy is taken.", "The mixing energy takes the end members on their usual meshes, and would be −16.5 meV per atom with them on the cell's own k-points. In our tests on small cells of metals, the k-points left errors of up to 4 meV per atom in the mixing energy.", "Neither end member was found to have moments, and the cell was started with parallel spins on Nb. Another cell, which was started without spin, gave a mixing energy of −17.3 meV per atom, at x = 0.5. No other start was tried, so a lower state may exist.", "The cell ended with next to no moment.", "The structure is the supercell's average, in BaNbO3's symmetry, and the atoms lie up to 0.07 Å from its sites. A learned potential took the relaxation's first steps, and DFT finished it.", "The crystal lies 6 meV per atom above another structure of this formula, one from Alexandria in space group Fm-3m. That structure has a formation energy of −3.281 eV per atom and 13.3 Å³ per atom, and is listed with 10 atoms in its primitive cell. On its own mesh of k-points, that structure's gap is zero in r²SCAN (a full calculation may find another magnetic order, and a gap that differs by about 1 eV)."]}, "run_times": {"this_property": ["The learned potential PET-MAD, first guess at the structure, which DFT may not use, 2 runs (5 atoms): 8 to 18 s each on 4 vCPUs (AMD EPYC).", "r²SCAN single point, 9 runs: from 4 s (5 atoms, 256 k-points, light settings) to 10 s (10 atoms, 128 k-points, spin-polarised, light settings) on 4 vCPUs (Intel Xeon), summing to 63 s.", "r²SCAN relaxation (5 atoms, 9×9×9 k-mesh, 4 steps): 6 s on 4 vCPUs (Intel Xeon).", "r²SCAN single point with band energies (5 atoms, 686 k-points, bands at 140 k-points): 8 s on 4 vCPUs (Intel Xeon).", "r²SCAN single point, 4 runs (5 atoms): from 5 s (686 k-points) to 9 s (12×12×12 k-mesh) on 4 vCPUs, summing to 31 s.", "r²SCAN single point, 2 runs (80 atoms, 108 k-points): 8.1 to 8.8 min each on 16 vCPUs (Intel Xeon).", "r²SCAN relaxation (5 atoms, 128 k-points, 4 steps): 9 s on 4 vCPUs (Intel Xeon).", "r²SCAN relaxation, 3 runs (80 atoms, 48 k-points, 4 steps): from 4.5 min to 22 min (spin-polarised) on 16 vCPUs (Intel Xeon), summing to 40 min.", "r²SCAN single point with band energies, 2 runs (5 atoms, 128 k-points): 5 s (bands at 44 k-points) and 5 s (bands at 4 k-points) on 4 vCPUs (Intel Xeon).", "The learned potential PET-OMat, relaxations of the shaken end members, with the choice of their supercell (80 atoms): 56 s on 4 vCPUs (AMD EPYC).", "icet and the learned potential PET-OMat, search for a special quasirandom structure, and its relaxation to start DFT from (80 atoms): 27 s on 4 vCPUs (AMD EPYC).", "Together these used 15 vCPU-hours.", "Its runs, timed or not, include those on its pure end members."]}}